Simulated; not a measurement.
{"formula": "K2AuCl4", "space_group": "P4/mmm", "property": "Bader charges", "method": {"name": "r²SCAN+rVV10, with Bader's analysis of the density", "program": "our DFT code", "known_error": "In our tests on over 100 crystals, our DFT code's and VASP's mean charges of an element differed by 0.01 e in the median, and by about 0.3 e at most, in perchlorates, where our DFT code's match a calculation with all the electrons."}, "notes": ["A Bader charge is not an oxidation state: in a salt it's usually smaller, and in an alloy it also counts how the atoms share the space.", "Our own script averages the atoms' charges, and gives any maximum of the density on a bond between two like atoms of a non-metal or metalloid to those atoms.", "The values leave out spin–orbit coupling.", "The remaining notes are on the crystal's structure and ground state.", "Without a U, the gap in r²SCAN+rVV10 of a compound with moments on an open d shell can be several times too narrow.", "r²SCAN+rVV10 can choose the wrong magnetic order, or give one to a crystal that really has none."], "values": {"mean_charges_e": {"K": 0.86, "Au": 0.61, "Cl": -0.58}, "mean_basin_volumes_Å3": {"K": 20.4, "Au": 24.2, "Cl": 31.3}}, "structure": {"cell": {"a": 7.154, "c": 3.945}, "sites": [["K", "2e", 0, 0.5, 0.5], ["Au", "1a", 0, 0, 0], ["Cl", "4j", 0.2405, 0.2405, 0]], "relaxed_in": "r²SCAN+rVV10", "starting_structure": "a calculated one from the Alexandria database"}, "ground_state": {"method": "r²SCAN+rVV10", "program": "our DFT code", "energy_above_hull_meV_per_atom": 29, "magnetic_order": "antiferromagnetic"}, "notes_on_the_results": {"notes": ["The basins leave out 6% of the cell, where the density is under 0.001 electrons per bohr³."]}, "run_times": {"this_property": ["Our DFT code, r²SCAN+rVV10 single point with Bader charges (14 atoms, 96 k-points, spin-polarised): 19 s on 16 vCPUs (AMD EPYC)."]}}